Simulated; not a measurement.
{"formula": "FeVO4", "space_group": "P-1", "property": "relaxed structure and formation energy", "method": {"name": "r²SCAN+U+rVV10 (U = 2.5 eV on Fe and 1 eV on V)", "program": "dft", "known_error": "On oxides and halides with a U in our tests, it missed measured formation enthalpies by 0.03 eV per atom and volumes by 2% on average. Its competing phases and elements may have used any of our builds. Put on one zero, their energies agreed within 0.13 meV per atom in nine of ten, but about one magnetic run in fifty ended in another state."}, "notes": ["The hull is built from a list of measured and predicted phases of these elements, in the same method. Most of those were relaxed by a learned potential and then loosely by DFT, which in a few left the potential's cell as it was.", "The energies of the metals with a U, and of O₂, F₂ and Cl₂, each have a shift that is fitted to measured formation enthalpies.", "A label such as O1 counts that element's sites, in the structure's order.", "The formation energy is relative to Fe's fitted energy, V's fitted energy and O₂'s fitted energy.", "Its gap is called direct or indirect in the zone of the magnetic cell, which is twice as large as the crystal's primitive cell and folds its bands.", "In our tests on oxides, the gap in r²SCAN with a U missed measured ones by 0.5 eV on average, and was about as often too wide as too narrow.", "r²SCAN+U+rVV10 can choose the wrong magnetic order, or give one to a crystal that really has none."], "structure": {"cell": {"a": 4.884, "b": 5.132, "c": 5.929, "alpha": 89.75, "beta": 72.55, "gamma": 80.79}, "sites": [["Fe", "2i", 0.0142, 0.2467, 0.3507], ["V", "2i", 0.3624, 0.1918, 0.7758], ["O", "2i", 0.2119, 0.3873, 0.5825], ["O", "2i", 0.238, 0.9065, 0.7982], ["O", "2i", 0.256, 0.8884, 0.3458], ["O", "2i", 0.265, 0.334, 0.0499]], "relaxed_in": "r²SCAN+U+rVV10 (U = 2.5 eV on Fe and 1 eV on V)", "before_relaxation": {"source": "a calculated one from the Alexandria database", "space_group": "P2_1/c", "cell": {"a": 7.882, "b": 5.96, "c": 10.376, "beta": 102.87}, "sites": [["Fe", "4e", 0.2367, 0.0089, 0.2061], ["V", "4e", 0.2344, 0.5089, 0.3735], ["O", "4e", 0.0099, 0.5088, 0.3361], ["O", "4e", 0.3061, 0.2262, 0.801], ["O", "4e", 0.3062, 0.7473, 0.8096], ["O", "4e", 0.3072, 0.5001, 0.545]]}}, "values": {"formation_energy_eV_per_atom": -2.047, "energy_above_hull_meV_per_atom": 6, "band_gap_eV": 2.48, "gap_is_direct": false, "least_direct_gap_eV": 2.55, "density_g_per_cm3": 4.06, "volume_Å3_per_atom": 11.65, "magnetic_order": "antiferromagnetic", "kind_of_order_is_decided_in_this_method": true, "net_moment_μB_per_formula_unit": 0.0, "dimensions_of_bonding": 3, "is_polar": false, "nearest_neighbours_Å": {"V–O": 1.66, "Fe–O": 1.93}, "neighbours": {"Fe": "6 O at 1.93 to 2.09 Å [FeO₆ octahedron, angles 81 to 101°]", "V": "4 O at 1.66 to 1.77 Å [VO₄ tetrahedron, angles 106 to 112°]", "O1": "1 V at 1.77 Å and 2 Fe at 2.00 and 2.09 Å", "O2": "1 V at 1.66 Å and 1 Fe at 1.97 Å (V–O–Fe 134°)", "O3": "1 V at 1.76 Å and 2 Fe at 2.01 and 2.08 Å", "O4": "1 V at 1.68 Å and 1 Fe at 1.93 Å (V–O–Fe 132°)"}, "shortest_distances_of_other_pairs_Å": {"Fe–Fe": 3.08, "Fe–V": 3.31, "V–V": 3.6}, "lowest_mixture_of_other_formulas": [{"formula": "Fe2V4O13", "space_group": "P2_1/c", "share_of_atoms": 0.792, "formation_energy_eV_per_atom": -2.131, "structure_is_from": "the Materials Project"}, {"formula": "Fe2O3", "space_group": "R-3c", "share_of_atoms": 0.208, "formation_energy_eV_per_atom": -1.715, "structure_is_from": "the Materials Project"}], "energy_above_that_mixture_meV_per_atom": -3}, "measured": ["Measured on FeVO4 (phase I, P-1): band gap 2.1 eV.", "Measured on FeVO4 (phase not stated): density 3.65 g/cm³ (crystalline phase).", "Measured on VFeO4 (Cmcm): volume 11.86 Å³/atom (diffraction)."], "notes_on_the_results": {"notes": ["DFT reaches this structure both by itself and after a learned potential has taken the relaxation's first steps. No distortion of lower symmetry was looked for, except any that an order of spins or orbitals brings, so the crystal may be unstable against one.", "The crystal's relaxation began in space group P2_1/c with 24 atoms in the primitive cell, and didn't keep that symmetry.", "Through its 6 O, Fe shares edges with 2 Fe, and corners with 6 V. Through its 4 O, V shares corners with 6 Fe.", "The crystal's strongest bonds, judged by their lengths, formed layers before its relaxation, and now form a three-dimensional network. A bond that joins them, Fe–O, has shortened from 3.92 to 2.08 Å.", "The crystal lies 6 meV per atom above another structure of this formula, a measured one (COD 1544379) in space group Cmcm. That structure has a formation energy of −2.052 eV per atom and 11.8 Å³ per atom, and is listed with 12 atoms in its primitive cell. On its own mesh of k-points, that structure's gap is 2.3 eV in r²SCAN+U+rVV10 (a full calculation may find another magnetic order, and a gap that differs by about 1 eV).", "Occupations of the d shells' natural orbitals, out of 1 for each spin, with U = 2.5 eV on Fe and 1 eV on V: Fe, majority 0.99 × 3, 0.98 × 2 and minority 0.25, 0.24, 0.10, 0.08 × 2; V, majority 0.37, 0.35, 0.32, 0.30, 0.29 and minority 0.36, 0.34, 0.33, 0.29, 0.27."]}, "run_times": {"relaxation_and_ground_state": ["The learned potential PET-OMat, first guess at the structure, which DFT may not use (24 atoms): 14 s on 4 vCPUs (AMD EPYC).", "r²SCAN+U+rVV10 single point, 39 runs (spin-polarised): from 4 s (24 atoms, 24 k-points, light settings) to 53 s (24 atoms, 168 k-points) on 16 vCPUs, summing to 9.9 min.", "r²SCAN+U+rVV10 single point (24 atoms, 24 k-points, light settings): 16 s on 4 vCPUs (Intel Xeon).", "r²SCAN+U+rVV10 relaxation, 20 runs (spin-polarised): from 6 s (24 atoms, 18 k-points, 2 steps) to 77 s (24 atoms, 96 k-points, 2 steps) on 16 vCPUs, summing to 12 min.", "r²SCAN+U+rVV10 relaxation, unconverged (24 atoms, 24 k-points, spin-polarised, 30 steps): 71 s on 16 vCPUs (AMD EPYC).", "r²SCAN+U+rVV10 single point with band energies, 3 runs (24 atoms, 168 k-points, spin-polarised): from 32 s (bands at 60 k-points) to 53 s (bands at 15 k-points) on 16 vCPUs, summing to 2.1 min.", "Together these used 6.8 vCPU-hours."]}}